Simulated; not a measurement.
{"formula": "CoTiS2", "space_group": "Pnma", "property": "altermagnetism and spin splitting", "method": {"name": "r²SCAN", "program": "dft", "known_error": "Its classing of a given order agreed with a second analysis for all 137 antiferromagnets in our tests, so it is as sure as the calculated order and structure."}, "notes": ["The remaining notes are on the crystal's structure and ground state.", "Without a U, r²SCAN can turn an insulating sulfide or selenide with moments into a metal, as r²SCAN did GaV₄S₈ in our tests, though most such metals had no gap in HSE06 either.", "r²SCAN can give a metal moments that are too large, or that the real one lacks, and can choose the wrong order.", "r²SCAN puts the magnetic metals Cr, Fe and Co too low in energy beside many of their compounds, so this crystal's energy above the hull may be too high."], "caution": "The crystal's structure or ground state is in some doubt; see the notes after the results.", "values": {"is_altermagnet": false, "largest_spin_moment_within_a_sphere_μB": 1.21, "best_other_order_less_best_altermagnet_meV_per_magnetic_atom": -16}, "structure": {"cell": {"a": 5.669, "b": 3.372, "c": 12.822}, "sites": [["Co", "4c", 0.1251, 0.25, 0.1405], ["Ti", "4c", 0.2092, 0.25, 0.9365], ["S", "4c", 0.174, 0.25, 0.5723], ["S", "4c", 0.2671, 0.25, 0.3051]], "relaxed_in": "r²SCAN", "starting_structure": "a calculated one from the Alexandria database"}, "ground_state": {"method": "r²SCAN", "program": "dft", "energy_above_hull_meV_per_atom": 131, "magnetic_order": "antiferromagnetic"}, "notes_on_the_results": {"notes": ["In the calculated order, spins are parallel out to 3.37 Å, and opposed in half of the Co–Co pairs at 3.99 Å and in none at 4.22 Å. The real crystal's pattern can be another.", "It isn't an altermagnet, since a translation takes one spin's atoms to the other's, which makes the two spins' bands the same at every k-point. Of the orders that were searched, the best altermagnet lies 16 meV per Co higher. That compares the best order of each sort on the structure and k-points of the search's rougher runs, and so leaves out what each gains by relaxing.", "The remaining notes are on the crystal's structure and ground state.", "In its magnetic order, a distortion strains the crystal by up to 0.2% and shifts atoms by up to 0.01 Å, which is averaged out in the structure that is given."]}}